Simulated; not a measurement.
{"formula": "LaZnGeO", "space_group": "P4/nmm", "property": "plasma frequency and Fermi velocity", "method": {"name": "r²SCAN", "program": "The DFT code and BoltzTraP2 26.3.1", "known_error": "In our tests on 28 metals, its plasma frequencies missed the measured ones by 13% in the median and were mostly too high, most of all in the magnets Fe and FeSn, at 1.7 and 2.6 times the measured."}, "notes": ["BoltzTraP2 interpolated the bands from 312 irreducible k-points. The sums over the Fermi surface are at 300 K, without spin–orbit coupling. The plasma frequency is Drude's, unscreened. All electrons are taken to have one mean free path λ, which isn't calculated. Correlations that make electrons heavier are left out."], "values": {"plasma_frequency_eV": 3.92, "rms_fermi_velocity_1e5_m_per_s": 6.14, "resistivity_times_mean_free_path_1e-16_ohm_m2": 20.8, "lowest_plasma_frequency_eV": 1.09, "highest_plasma_frequency_eV": 4.74, "resistivity_times_mean_free_path_along_best_axis_1e-16_ohm_m2": 14.4, "resistivity_times_mean_free_path_along_worst_axis_1e-16_ohm_m2": 179}, "structure": {"origin_choice": 2, "cell": {"a": 4.116, "c": 9.043}, "sites": [["La", "2c", 0.25, 0.25, 0.3671], ["Zn", "2a", 0.75, 0.25, 0], ["Ge", "2c", 0.25, 0.25, 0.8351], ["O", "2b", 0.75, 0.25, 0.5]], "relaxed_in": "r²SCAN", "starting_structure": "a calculated one from the Alexandria database"}, "ground_state": {"method": "r²SCAN", "program": "dft", "energy_above_hull_meV_per_atom": 35, "magnetic_order": "none"}, "notes_on_the_results": {"notes": ["The plasma frequency is 4.74 eV in the ab plane and 1.09 along c, with a root mean square of 3.92. On their own k-mesh, these sums have 0.30 states per eV and atom at the Fermi level.", "The resistivity times λ is 14.4 × 10⁻¹⁶ Ω m² in the ab plane and 179 along c, with a harmonic mean of 20.8."]}, "run_times": {"this_property": ["r²SCAN single point with band energies, 2 runs (8 atoms, 294 k-points): 13 s (bands at 60 k-points) and 15 s (bands at 135 k-points) on 4 vCPUs (AMD EPYC).", "r²SCAN single point with band energies, 3 runs (8 atoms, 294 k-points): from 5 s (bands at 320 k-points) to 10 s (bands at 312 k-points) on 16 vCPUs (AMD EPYC), summing to 25 s.", "BoltzTraP2, band interpolation and Boltzmann transport, 3 runs (8 atoms, 4 bands): from 3 s (60 irreducible k-points) to 5 s (312 irreducible k-points) on 4 vCPUs (Intel Xeon), summing to 11 s.", "Together these used 9.3 vCPU-minutes."]}}